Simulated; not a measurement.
{"formula": "NbRh4Al5", "space_group": "P4/mmm", "property": "electric field gradients and quadrupole couplings", "method": {"name": "r²SCAN", "program": "dft", "known_error": "In our tests on 74 crystals, 83 quadrupole couplings of various elements lay typically 10% from the measured ones, and within 25% four times in five, though small ones can be far off."}, "notes": ["The gradients are for atoms at rest. Vzz is the tensor's principal value of largest size. A coupling is the size of eQVzz/h, for the isotope's tabulated quadrupole moment Q (Stone, IAEA, INDC(NDS)-0833, 2021). A site's number counts its element's sites in the structure's order."], "caution": "Some of these results are doubtful; see the notes after them.", "structure": {"cell": {"a": 2.962, "c": 15.836}, "sites": [["Nb", "1a", 0, 0, 0], ["Rh", "2g", 0, 0, 0.2161], ["Rh", "2g", 0, 0, 0.4056], ["Al", "1d", 0.5, 0.5, 0.5], ["Al", "2h", 0.5, 0.5, 0.1226], ["Al", "2h", 0.5, 0.5, 0.3103]], "relaxed_in": "r²SCAN", "starting_structure": "a calculated one from the Alexandria database"}, "values": {"sites": {"Nb": {"Vzz_1e21_V_per_m2": 6.71, "asymmetry": 0.0, "isotope": "93Nb", "quadrupole_coupling_size_MHz": 51.9, "highest_NQR_line_MHz": 8.65}, "Rh1": {"Vzz_1e21_V_per_m2": 2.65, "asymmetry": 0.0}, "Rh2": {"Vzz_1e21_V_per_m2": 0.98, "asymmetry": 0.0}, "Al1": {"Vzz_1e21_V_per_m2": -0.03}, "Al2": {"Vzz_1e21_V_per_m2": -1.09, "asymmetry": 0.0, "Vzz_axis": "along c", "isotope": "27Al", "quadrupole_coupling_size_MHz": 3.88, "highest_NQR_line_MHz": 1.16}, "Al3": {"Vzz_1e21_V_per_m2": -0.09, "asymmetry": 0.0, "Vzz_axis": "along c", "isotope": "27Al", "quadrupole_coupling_size_MHz": 0.326, "highest_NQR_line_MHz": 0.098}}}, "ground_state": {"method": "r²SCAN", "program": "dft", "energy_above_hull_meV_per_atom": 16, "magnetic_order": "none"}, "notes_on_the_results": {"notes": ["By Löwdin's projections, Al1's p orbital along the axis of Vzz holds 0.73 electrons, and the two across it 0.72 each on average; Al2's p orbital along the axis of Vzz holds 0.78 electrons, and the two across it 0.72 each on average; Al3's p orbital along the axis of Vzz holds 0.73 electrons, and the two across it 0.72 each on average. These counts move charge from anions to cations, so they compare only between sites with like neighbours, and to about 0.03 electron. In our tests an imbalance of under 0.2 electron followed the gradient poorly.", "At Nb, Rh1 and Rh2, a coarser mesh of k-points may change the gradient by up to a quarter, or by 0.04 × 10²¹ V/m² where it is small.", "At Al1 the asymmetry comes out as 0.00, with Vzz along c, and 27Al's coupling and highest NQR line as 0.103 and 0.031 MHz. Only Vzz is given as a value, and it shows only that the gradient is near zero, since in a metal so small a one may be mostly the k-mesh's noise."]}, "run_times": {"this_property": ["r²SCAN single point with electric field gradients (10 atoms, 2,904 k-points): 8 s on 16 vCPUs (AMD EPYC).", "r²SCAN single point with electric field gradients (10 atoms, 1,350 k-points): 23 s on 4 vCPUs (AMD EPYC).", "r²SCAN single point (10 atoms, 676 k-points): 15 s on 4 vCPUs (AMD EPYC).", "Together these used 4.7 vCPU-minutes."]}}